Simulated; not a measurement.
{"series": "Capture at the levels of Zr_In–O_i in bixbyite In₂O₃", "what_changes": "the charge", "about": "These values are gathered from the members' own records, and the series may have further members that aren't given here. A pair of members is compared in the methods that have both. The methods disagree on it if two put it in opposite orders, each by more than any stated margin, and it's otherwise too close to tell if one is within that margin. Signs are counted likewise. A percentage is null where the mean size is within the margin. Agreement between methods doesn't show that they're right.", "quantities": [{"quantity": "the level above the valence band, in eV", "methods_and_checks": ["DFT, in supercells of 120 to 224 sites, with the screened hybrid HSE06, r²SCAN with 1/ε∞ of exact exchange (DD-r²SCAN), the middle-range hybrid HISS and plain r²SCAN. Each has its own band edges and its own curves, along the line between the two charges' minima. A small v is a vacancy. HSE06's levels passed their lab check, missing 55 measured ones, mostly in Si, Ge and GaN, by 0.13 eV on average (10% of the gap), while HISS's and r²SCAN's failed it. HSE06's differences within a host missed by 0.14 eV, nearly their own mean size, its only three in oxides were about 0.4 eV too shallow, and no gate oxide or silicon nitride was checked."], "members": [{"member": "(+2/+1)", "note": "It lies on site 2 of In's 2 kinds (6 O at a mean 2.19 Å in the crystal). Its own record has further notes. It's outside the gap in r²SCAN.", "HSE06": 0.31, "r²SCAN": -0.31}, {"member": "(+1/0)", "note": "It lies on site 2 of In's 2 kinds (6 O at a mean 2.19 Å in the crystal). 0 is never the stable charge. Its own record has further notes.", "HSE06": 2.41, "DD-r²SCAN": 2.73, "HISS": 2.98, "r²SCAN": 1.4}, {"member": "(0/-1)", "note": "It lies on site 2 of In's 2 kinds (6 O at a mean 2.19 Å in the crystal). 0 is never the stable charge. Its own record has further notes.", "HSE06": 1.74, "DD-r²SCAN": 2.21, "HISS": 2.12, "r²SCAN": 1.1}]}, {"quantity": "the mean of the two charges' relaxation energies, in eV", "methods_and_checks": ["DFT, in supercells of 120 to 224 sites, with the screened hybrid HSE06, r²SCAN with 1/ε∞ of exact exchange (DD-r²SCAN), the middle-range hybrid HISS and plain r²SCAN. Each has its own band edges and its own curves, along the line between the two charges' minima. A small v is a vacancy. These missed their lab check: 20 in HSE06, mostly in GaN, were too large by 0.17 eV on average (53% of their mean), as an offset and not a factor, though changes within a host were good to 28%."], "members": [{"member": "(+2/+1)", "note": "It lies on site 2 of In's 2 kinds (6 O at a mean 2.19 Å in the crystal). Its own record has further notes. HSE06's, DD-r²SCAN's, HISS's and r²SCAN's rest on an extended curve.", "HSE06": 1.26, "DD-r²SCAN": 1.38, "HISS": 1.53}, {"member": "(+1/0)", "note": "It lies on site 2 of In's 2 kinds (6 O at a mean 2.19 Å in the crystal). 0 is never the stable charge. Its own record has further notes. HSE06's, DD-r²SCAN's, HISS's and r²SCAN's rest on an extended curve."}, {"member": "(0/-1)", "note": "It lies on site 2 of In's 2 kinds (6 O at a mean 2.19 Å in the crystal). 0 is never the stable charge. Its own record has further notes.", "HSE06": 1.54, "DD-r²SCAN": 1.64, "HISS": 1.77, "r²SCAN": 1.18}]}, {"quantity": "the classical barrier to capturing an electron, in eV, where the level is in the gap and the curves give one under 2.5", "methods_and_checks": ["DFT, in supercells of 120 to 224 sites, with the screened hybrid HSE06, r²SCAN with 1/ε∞ of exact exchange (DD-r²SCAN), the middle-range hybrid HISS and plain r²SCAN. Each has its own band edges and its own curves, along the line between the two charges' minima. A small v is a vacancy. These missed their lab check: half of 16 in HSE06 were 0.12 to 2.3 eV where the measured activation energy is under 0.09, so a high one doesn't show that the real capture is slow."], "members": [{"member": "(+2/+1)", "note": "It lies on site 2 of In's 2 kinds (6 O at a mean 2.19 Å in the crystal). Its own record has further notes."}, {"member": "(+1/0)", "note": "It lies on site 2 of In's 2 kinds (6 O at a mean 2.19 Å in the crystal). 0 is never the stable charge. Its own record has further notes. HSE06's and r²SCAN's rest on an extended curve."}, {"member": "(0/-1)", "note": "It lies on site 2 of In's 2 kinds (6 O at a mean 2.19 Å in the crystal). 0 is never the stable charge. Its own record has further notes.", "DD-r²SCAN": 0.05, "HISS": 0.05}]}, {"quantity": "the classical barrier to capturing a hole, in eV, where the level is in the gap and the curves give one under 2.5", "methods_and_checks": ["DFT, in supercells of 120 to 224 sites, with the screened hybrid HSE06, r²SCAN with 1/ε∞ of exact exchange (DD-r²SCAN), the middle-range hybrid HISS and plain r²SCAN. Each has its own band edges and its own curves, along the line between the two charges' minima. A small v is a vacancy. These missed their lab check: half of 16 in HSE06 were 0.12 to 2.3 eV where the measured activation energy is under 0.09, so a high one doesn't show that the real capture is slow."], "members": [{"member": "(+2/+1)", "note": "It lies on site 2 of In's 2 kinds (6 O at a mean 2.19 Å in the crystal). Its own record has further notes. DD-r²SCAN's rests on an extended curve.", "DD-r²SCAN": 0.07}, {"member": "(+1/0)", "note": "It lies on site 2 of In's 2 kinds (6 O at a mean 2.19 Å in the crystal). 0 is never the stable charge. Its own record has further notes.", "HSE06": 0.02, "DD-r²SCAN": 0.0, "HISS": 0.01}, {"member": "(0/-1)", "note": "It lies on site 2 of In's 2 kinds (6 O at a mean 2.19 Å in the crystal). 0 is never the stable charge. Its own record has further notes. r²SCAN's rests on an extended curve.", "r²SCAN": 0.04}]}]}